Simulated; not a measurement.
{"formula": "Ta", "space_group": "Im-3m", "property": "dilute substitutional solute", "of": {"solute": "Pd"}, "method": {"name": "r²SCAN supercell, relaxed in a fixed cell and corrected for its strain", "program": "dft", "known_error": "In pure non-magnetic metals, plain r²SCAN missed 22 measured heats of solution by 0.13 eV on average and up to 0.5, 32 changes of volume by 0.6 Å³ and up to 3.8, with transition metals' the worst, and 18 bindings with a vacancy by 0.07 eV and up to 0.2, and all three heats at saturation were 0.3 to 0.7 eV too high."}, "notes": ["One atom of Pd took the place of one of Ta in a supercell of 54 atoms that repeats every 9.9 Å, and the atoms were relaxed in the fixed cell.", "No site between the atoms was calculated. Each relaxation kept its starting symmetry, so a lower form with less would have been missed. Zero-point motion and the entropy of vibrations are left out.", "The values leave out spin–orbit coupling.", "The remaining notes are on the crystal's structure and ground state.", "A real form can lie above another if it is made at high pressure or temperature. DFT can also misrank two forms, as r²SCAN puts rutile above anatase, and hcp Co above bcc."], "caution": "The crystal's structure or ground state is in some doubt; see the notes after the results.", "values": {"replaces": "Ta", "heat_of_solution_from_its_element_eV": -0.73, "heat_of_solution_at_saturation_eV": 0.13, "change_of_volume_Å3_per_solute_atom": -4.3, "strongest_binding_with_a_neighbouring_vacancy_eV": 0.37}, "structure": {"cell": {"a": 3.305}, "sites": [["Ta", "2a", 0, 0, 0]], "relaxed_in": "r²SCAN", "starting_structure": "a measured one from the Crystallography Open Database"}, "ground_state": {"method": "r²SCAN", "program": "dft", "energy_above_hull_meV_per_atom": 9, "magnetic_order": "none"}, "notes_on_the_results": {"notes": ["Its heat of solution is −0.73 eV, counted from fcc Pd (space group Fm-3m, ferromagnetic in r²SCAN, unlike the real metal; the moments lower it by about 10 meV per atom), so dissolving it gives off heat. At saturation the heat is 0.13 eV, with a chemical potential, counted from the element at 0 K, of −0.86 eV for Pd, in equilibrium with solid Ta₈Pd (structure by analogy). The higher that is, the less dissolves.", "Relaxing moves the nearest atoms: 14 Ta by 0.01 Å outwards on average. By the cell's stress and the host's bulk modulus, each atom of Pd would shrink the crystal by 4.3 Å³, or 24% of a mean atom's volume. The Pd has next to no moment.", "Its binding energy with a vacancy of Ta at 3.30 Å is 0.37 eV, so they attract. There the Pd moves 0.02 Å away from the empty site. With other neighbours it is −0.03 eV for Ta at 2.86 Å. Each is counted from the solute and the vacancy in cells of their own, with every cell corrected for its strain.", "The remaining notes are on the crystal's structure and ground state.", "The crystal lies 9 meV per atom above another structure of this formula, a measured one (COD 2105715) in space group P-42_1m."]}, "run_times": {"this_property": ["Choice of a supercell: 4 s on 16 vCPUs (Intel Xeon).", "r²SCAN single point, 3 runs (1 atom, 6,912 k-points): 4 to 5 s each on 4 vCPUs (AMD EPYC), summing to 14 s.", "r²SCAN single point, 8 runs: from 21 s (54 atoms, 3×3×3 k-mesh, spin-polarised) to 90 s (53 atoms, 128 k-points) on 16 vCPUs (AMD EPYC), summing to 6.8 min.", "r²SCAN relaxation in a fixed cell, 8 runs (3×3×3 k-mesh): from 13 s (54 atoms, 3 steps) to 76 s (53 atoms, 8 steps) on 16 vCPUs (AMD EPYC), summing to 4.9 min.", "Together these used 3.2 vCPU-hours.", "Its runs, timed or not, include those on the perfect crystal, but not any shared ones behind its elements' energies and its competing phases."]}}